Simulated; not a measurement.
{"formula": "EuAg2SnS4", "space_group": "I222", "property": "magnetic ordering temperature, exchange couplings and magnons", "method": {"name": "r²SCAN+U (U = 5.4 eV on Eu) linear response, with a classical Monte Carlo", "program": "The DFT code and UppASD 6.0.2", "known_error": "In our tests its ordering temperature was within a fifth of the measured one for two antiferromagnetic insulators of Eu, but up to nearly twice it for two ferromagnetic ones and for MnF₂, and 14 to 41% too low for 9 of 12 insulators of 3d elements."}, "notes": ["These values belong to the calculated collinear order, which may well not be the real one, and another order would have others.", "The spins are turned slightly, with all the electrons free to relax, and the energy is mapped on E = −Σ J e·e over pairs of unit vectors, so a positive J favours parallel spins.", "The magnons are from linear spin-wave theory without anisotropy.", "The response is on a k-mesh of 125 points, with 172 empty bands and a smearing of 0.05 eV.", "The Curie–Weiss temperature is much rougher than an ordering temperature, and can have the wrong sign where couplings compete.", "A coupling's neighbours are the number of such pairs that an atom of its first site has, on average.", "With the same couplings, quantum spins S would have mean-field and Curie–Weiss temperatures (S + 1)/S times as large as these classical ones.", "The model leaves out the spins' dipolar energy, which matters where they order at a few kelvin.", "With a U the couplings and magnons may still be too strong. Classical spins order too low, which can hide that in the temperature.", "The values leave out spin–orbit coupling.", "The remaining notes are on the crystal's structure and ground state.", "r²SCAN can make the volume of a compound of divalent Eu 5% too small.", "r²SCAN puts europium's filled 4f states too high, so the real gap may be much wider than r²SCAN's.", "The ground state's two gaps alone don't show whether spin–orbit coupling has inverted the bands.", "With spin–orbit coupling a gap in r²SCAN is usually too narrow, unless the bands are inverted, so it needn't be nearer the real one than the gap without.", "r²SCAN can choose the wrong magnetic order, or give one to a crystal that really has none."], "caution": "Some of these results are doubtful; see the notes after them.", "structure": {"cell": {"a": 6.927, "b": 7.088, "c": 7.686}, "sites": [["Ag", "4i", 0, 0, 0.3063], ["Eu", "2b", 0.5, 0, 0], ["Sn", "2d", 0, 0.5, 0], ["S", "8k", 0.2018, 0.3049, 0.1801]], "relaxed_in": "r²SCAN", "starting_structure": "a calculated one from the Open Quantum Materials Database"}, "values": {"neel_temperature_K": 4.7, "mean_field_temperature_K": 6.1, "curie_weiss_temperature_K": -6.2, "model_keeps_the_order": true, "magnon_bandwidth_meV": 0.47, "fastest_magnon_speed_km_per_s": 0.27, "mean_spins_with_what_they_induce_μB": {"Eu": 6.99}, "chief_couplings": [{"pair": "Eu–Eu", "distance_Å": 6.27, "neighbours": 8, "spins": "opposed", "J_meV": -0.2}]}, "ground_state": {"method": "r²SCAN", "program": "dft", "energy_above_hull_meV_per_atom": 42, "magnetic_order": "antiferromagnetic", "kind_of_order_is_decided_in_this_method": false}, "notes_on_the_results": {"notes": ["In this calculation it is an insulator, with a gap of 0.48 eV. That is judged on a k-mesh, between whose points so narrow a gap may close.", "All of one atom's couplings add up to: Eu +1.59 meV. In such a sum each counts as positive where it favours this order. The model fades them out between 7 and 14 Å, and each sum is of the faded ones, though the chief couplings are given whole. In the model, parallel spins lie 1.6 meV per spin above this order, with the structure held.", "In the model this order is stable against every small turn, so no spiral, canting or other order lies lower.", "In our tests this response put near neighbours' couplings up to about 4 meV too far in favour of the order that it started from. With couplings as weak as these, that can decide whether the order is stable, and raise its temperature and its magnons' energies and speeds.", "The remaining notes are on the crystal's structure and ground state.", "The magnetic order is undecided, since the lowest states are too close to rank with confidence."]}, "run_times": {"this_property": ["r²SCAN+U single point (16 atoms, 48 k-points, spin-polarised, light settings): 36 s on 4 vCPUs (Intel Xeon).", "r²SCAN+U single point with exchange couplings (16 atoms, 5×5×5 k-mesh, spin-polarised): 4.7 min on 32 vCPUs (Intel Xeon).", "UppASD, classical Heisenberg Monte Carlo temperature scan with the model's ground state and spin waves (2 spins and 60 couplings per cell, supercells of some thousands of spins): 22 s on 16 vCPUs (Intel Xeon).", "Together these used 2.6 vCPU-hours."]}}